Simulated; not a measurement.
{"formula": "MnS2", "space_group": "Fd-3m", "property": "a calculation that gave no result", "of": {"calculation": "magnetocrystalline anisotropy", "settings": {"functional": "r2SCAN", "self-consistent": false}}, "method": {"name": "magnetocrystalline anisotropy, for the crystal as relaxed in r²SCAN", "program": "dft"}, "notes": ["The remaining notes are on the crystal's structure and ground state.", "r²SCAN can give a metal moments that are too large, or that the real one lacks, and can choose the wrong order.", "r²SCAN's large moments on Mn made several metals' volumes over 5% too large in our tests."], "caution": "The crystal's structure or ground state is in some doubt; see the notes after the results.", "structure": {"origin_choice": 2, "cell": {"a": 9.627}, "sites": [["Mn", "16c", 0, 0, 0], ["S", "32e", 0.2435, 0.2435, 0.2435]], "relaxed_in": "r²SCAN", "starting_structure": "a calculated one from the Materials Project"}, "ground_state": {"method": "r²SCAN", "program": "dft", "energy_above_hull_meV_per_atom": 9, "magnetic_order": "ferromagnetic"}, "notes_on_the_results": {"notes": ["It gave no orbital moments. Spin–orbit coupling is added to the collinear state by second variation. In r²SCAN the spin moments within atomic spheres are Mn 3.04, S −0.10 μB. The net spin moment gives μ₀M = 0.63 T. The crystal and its order are cubic, so to second order in the coupling no direction is favoured. The fourth-order constant that is left isn't calculated. In a metal it is usually some hundredths of a MJ/m³, but can be much more where an atom has a large orbital moment. Orbital moments within atomic spheres are all under 0.002 μB. The finest k-mesh has 216 points, with 128 empty bands and a smearing of 0.1 eV.", "The remaining notes are on the crystal's structure and ground state.", "The crystal lies 9 meV per atom above another structure of this formula, one built by analogy with a form of VS₂, in space group P-3m1.", "The gap depends on the magnetic order: on the k-points of the final runs in r²SCAN, an order with opposed spins at +5.5 meV per Mn has a gap of about 0.4 eV, where the given order has none.", "The ground state's bands, in r²SCAN, touch or overlap only slightly, and that functional can close a real gap."]}, "run_times": {"this_calculation": ["r²SCAN single point with force-theorem magnetic anisotropy (12 atoms, 6×6×6 k-mesh, spin-polarised): 66 s on 4 vCPUs (Intel Xeon)."]}}